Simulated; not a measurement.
{"formula": "KCd5Cl11", "space_group": "C2/m", "property": "orbital make-up of the electronic states", "method": {"name": "r²SCAN+rVV10, with Löwdin's projections of the states", "program": "our DFT code", "known_error": "In our tests on 61 crystals, our DFT code and VASP agreed within 0.05 eV on a centre and 1 point on a share nine times in ten, but another choice of orbitals often changes a share by 10 to 60% of itself, and typically moves a centre by 0.1 eV, or by 0.3 for an early metal's d and 0.7 for a metal's p."}, "notes": ["Our DFT code projects the states on free atoms' orbitals, made orthogonal by Löwdin's method, and our own script averages over energy, so counts and shares are approximate.", "A shell's centre is the mean energy of the middle 80% of its filled states, over all its element's atoms, and its marks are the means around their 10% and 90% points. Its count includes its share of the bonds, so a formally empty shell has one too.", "In our tests against measurement (in arXiv:1505.05245 and arXiv:2007.11150), r²SCAN put the d states of Zn and Cd 1.6 to 3.2 eV too high.", "Energies are from the valence-band top, and states are counted down to −17 eV. A shell may have gaps between its marks, so its centre is a mean and needn't be a level. Weight in a distant band can pull a mark far out, and the centre too.", "The shares of the highest filled and the lowest empty state are means over any states that are degenerate with them. Those within 0.3 eV can differ, since a flatter band nearby can outweigh that state.", "The remaining notes are on the crystal's structure and ground state.", "The gap of a halide in r²SCAN+rVV10 is typically 25 to 35% too narrow, by our tests."], "caution": "Some of these results are doubtful; see the notes after them.", "structure": {"cell": {"a": 9.431, "b": 13.876, "c": 7.315, "beta": 111.07}, "sites": [["K", "2a", 0, 0, 0], ["Cd", "2b", 0, 0.5, 0], ["Cd", "8j", 0.2119, 0.1497, 0.6478], ["Cl", "2c", 0, 0, 0.5], ["Cl", "4i", 0.3773, 0, 0.6152], ["Cl", "8j", 0.0791, 0.2138, 0.3103], ["Cl", "8j", 0.208, 0.375, -0.0048]], "relaxed_in": "r²SCAN+rVV10", "starting_structure": "a calculated one from the Alexandria database"}, "values": {"filled_shells": {"K 3p": {"electrons_per_atom": 6.0, "centre_eV": -11.75, "lower_mark_eV": -11.8, "upper_mark_eV": -11.7}, "Cd 4d": {"electrons_per_atom": 10.0, "centre_eV": -6.83, "lower_mark_eV": -7.1, "upper_mark_eV": -6.2}, "Cl 3p": {"electrons_per_atom": 5.7, "centre_eV": -1.62, "lower_mark_eV": -3.6, "upper_mark_eV": -0.5}}, "shares_within_0.3_eV_of_the_valence_band_top_percent": {"Cl 3p": 96, "Cd 4d": 3, "the rest": 1}, "shares_within_0.3_eV_of_the_conduction_band_bottom_percent": {"Cl 3p": 18, "Cd 4d": 1, "the rest": 81}, "shares_of_the_highest_filled_state_percent": {"Cl 3p": 95, "Cd 4d": 4}, "shares_of_the_lowest_empty_state_percent": {"Cl 3p": 16, "Cd 4d": 1, "the rest": 84}}, "ground_state": {"method": "r²SCAN+rVV10", "program": "our DFT code", "energy_above_hull_meV_per_atom": 74, "magnetic_order": "none"}, "notes_on_the_results": {"notes": ["The highest energy at which K 3p holds most of the states is −11.66 eV, and the next band begins 4.45 eV above that.", "The rest of the states lies in shells that aren't named, such as most elements' outer s, or in no orbital, as between the atoms. At the conduction-band bottom it is so large that the named shells are a poor description. Most metals' empty p shells aren't projected on, so their neighbours' counts and shares take in part of that weight."]}, "run_times": {"this_property": ["Our DFT code, r²SCAN+rVV10 single point with density of states (17 atoms, 4×4×4 k-mesh, 8×8×8 k-mesh for the density of states): 79 s on 16 vCPUs (Intel Xeon)."]}}